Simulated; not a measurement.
{"material": "amorphous SiO₂/largely crystalline HfO₂ with an oxide layer of 75% Bi and 25% La", "family": "dipole layers between amorphous silica and largely crystalline hafnia", "design": {"dopant": "La", "codopant": "Bi", "share": 75}, "added_cations_1e14_per_cm2": {"Bi": 5.44, "La": 1.81}, "method": "Learned potentials made this structure. NEP89 quenched the two films, and PET-MAD relaxed them, and then, with every mass set to 25 u, melted the middle of the stack at 5000 K, held it at 3200 K for 4.5 ps, cooled it to 1400 K in 9 ps and then to 100 K, and relaxed it. r²SCAN at 500 eV (PAW, Γ point, dipole correction) then relaxed it for up to 12 steps, towards 0.12 eV/Å. Atoms tagged 0 stayed where the potentials put them, and those tagged 2 moved as one body. The undoped stacks' and crystalline oxides' values were calculated beforehand in the DFT code, with the same PAW files. A threshold shift is the vacuum step of a blank, which is the same stack with a layer of HfO₂, less this stack's.", "check_against_measurements": "This method missed its check: for six elements, differences between mean shifts were 0.32 V off, where 0.25 was allowed and predicting no change gives 0.44. That supports a large change's direction, and not its size. The other quantities are unchecked. No measured shift was compared for Bi.", "limits": "There is no silicon channel, gate metal or fixed charge, and the layer was put at the interface by hand. The potentials have no explicit long-range electrostatics. PET-MAD's energies favour large dipoles more than r²SCAN's do, so it probably exaggerates differences between layers. The slab's free faces can set its gap. The melt's height is fixed by an assumed volume for each oxide, which the added thickness mostly repeats.", "note": "This is one small glass. Its step scatters from glass to glass by 0.6 to 1.2 V, depending on the layer, so only the mean of many is a prediction. A state's shares are as the DFT code divides it among the atoms, and another division would give other shares.", "zero_of_the_shifts": "The blank only adds HfO₂ to HfO₂, which should shift nothing, yet its vacuum step lies 0.26 ± 0.05 V from that of the stack with no layer, for an unknown cause. So the zero of these shifts is unsure by about that much, and those from the blank were mostly more negative than the measured ones.", "threshold_shift_of_all_cells_V": {"mean": -0.705, "standard_error": 0.06, "cells": 126, "mean_from_the_stack_with_no_layer": -0.448}, "r2SCAN": {"vacuum_step_hafnia_less_silica_eV": -0.758, "slab_gap_eV": 3.256, "highest_filled_state_shares": {"Si": 0.0, "O": 0.82, "Hf": 0.01, "La": 0.03, "Bi": 0.14}, "lowest_empty_state_shares": {"Si": 0.01, "O": 0.43, "Hf": 0.08, "La": 0.01, "Bi": 0.47}, "threshold_shift_V": -0.66, "largest_force_left_eV_per_angstrom": 0.078, "dopants": {"Bi": {"effective_coordination_number": 3.57, "oxygen_bond_angstrom": 2.184, "share_of_its_oxygens_on_Si": 0.3, "share_of_its_oxygens_on_Hf": 0.55}, "La": {"effective_coordination_number": 5.63, "oxygen_bond_angstrom": 2.46, "share_of_its_oxygens_on_Si": 0.5, "share_of_its_oxygens_on_Hf": 0.33}}, "Si_O_Si_bridges": 44, "oxygens_on_one_Si": 8, "O_O_bonds": 0}, "structure_from_the_learned_potentials": {"cell_angstrom": [10.5, 10.5, 30.0], "elements": "Si O O Si Si Si Si O O Si Si O Si O O O O O O Si O O Si O O O O Si O Si O Si O O O O O O Si O O O Si O Si O Si Si O Si O Si Si O O Si O O O O O O O Si O Si O O O O O O O O O Hf Hf Hf O O O Hf O Hf O Hf O Hf Hf Hf O O O Hf O O Hf Hf O O Hf Hf O O O Hf O O Hf O O Hf O O O O O Hf Hf O O Hf O O Hf O O Hf Hf O O O O O O O O O O O Hf O O O O O La Bi Bi O La O Bi Bi O O O O O O Bi Bi O O", "tags": "00011000001101010111011001100101111101110100111110001101111001001010101012121222221222212211211211212121112211121121212211221222211121121121112211111111111111111111", "positions_angstrom": [[0.76, 0.581, 6.104], [4.452, 4.374, 8.27], [8.65, 3.185, 6.993], [1.625, 4.726, 15.522], [9.356, 4.116, 10.8], [4.683, 7.5, 6.803], [5.706, 1.906, 6.196], [0.191, 9.733, 6.811], [2.17, 0.05, 5.451], [8.631, 1.666, 6.404], [6.259, 7.201, 10.836], [4.703, 7.054, 10.485], [9.533, 9.768, 7.953], [4.01, 3.83, 10.721], [4.379, 6.017, 6.19], [0.278, 3.84, 11.627], [1.183, 1.844, 7.029], [1.759, 0.25, 11.03], [2.207, 3.186, 15.499], [8.388, 1.593, 12.018], [5.341, 3.475, 5.932], [5.772, 10.241, 9.548], [7.796, 5.772, 12.982], [3.704, 10.429, 7.706], [3.813, 7.754, 8.159], [2.988, 2.026, 12.333], [0.198, 8.844, 11.751], [9.352, 4.511, 7.597], [2.787, 3.875, 6.293], [0.98, 4.951, 12.627], [4.206, 8.718, 5.813], [3.65, 3.533, 12.262], [10.223, 9.988, 9.402], [0.534, 4.6, 14.184], [8.407, 2.81, 10.941], [8.609, 2.028, 13.538], [7.197, 1.58, 5.654], [6.553, 8.687, 11.43], [3.274, 4.288, 9.367], [6.48, 6.23, 12.1], [8.646, 0.603, 7.646], [0.787, 5.027, 16.877], [1.56, 3.396, 7.24], [2.054, 3.38, 8.786], [3.361, 7.198, 9.618], [2.551, 4.623, 12.657], [1.499, 7.873, 11.883], [3.241, 0.82, 11.258], [2.285, 8.074, 10.435], [7.62, 7.162, 7.952], [9.89, 1.242, 5.411], [4.726, 0.668, 8.736], [5.97, 10.155, 11.165], [4.818, 3.625, 13.329], [8.622, 8.436, 7.949], [0.228, 10.203, 10.906], [7.156, 6.888, 9.504], [3.79, 1.377, 9.841], [7.278, 4.604, 13.972], [9.582, 4.357, 9.193], [0.354, 4.46, 6.962], [2.508, 8.234, 13.056], [4.675, 0.869, 5.477], [4.265, 4.461, 6.646], [9.799, 0.764, 11.716], [3.661, 10.243, 6.081], [2.635, 5.759, 9.512], [8.454, 5.859, 7.368], [0.821, 6.406, 12.016], [5.608, 1.663, 7.813], [8.765, 5.305, 11.731], [6.298, 7.531, 7.065], [4.457, 5.062, 20.805], [6.559, 1.589, 24.587], [7.615, 8.621, 20.651], [5.12, 1.588, 23.061], [6.314, 1.431, 18.998], [10.376, 5.083, 23.057], [6.233, 10.337, 22.774], [9.003, 5.082, 24.525], [3.707, 6.843, 22.582], [10.371, 1.587, 23.058], [0.478, 7.333, 14.875], [5.118, 8.589, 23.067], [3.705, 10.341, 22.579], [7.706, 10.336, 24.159], [8.965, 3.328, 22.574], [3.69, 6.961, 20.382], [7.709, 6.836, 24.159], [7.709, 3.333, 24.157], [10.353, 10.391, 18.974], [1.952, 6.496, 19.464], [3.747, 8.593, 24.539], [0.576, 5.07, 18.902], [4.938, 8.61, 20.949], [8.959, 6.838, 22.575], [3.765, 10.345, 20.503], [8.794, 10.313, 20.428], [1.307, 8.588, 24.586], [9.997, 3.28, 18.885], [2.456, 6.838, 24.164], [8.627, 3.338, 20.417], [6.242, 3.336, 22.766], [10.127, 1.596, 20.952], [1.222, 10.374, 15.028], [3.701, 3.202, 20.412], [0.992, 3.335, 22.766], [6.564, 5.084, 24.587], [0.906, 1.831, 19.342], [1.687, 1.235, 17.623], [9.86, 1.73, 15.964], [2.458, 3.335, 24.16], [4.894, 10.342, 18.882], [9.983, 6.827, 18.853], [0.985, 6.837, 22.773], [2.481, 8.851, 20.213], [0.983, 10.339, 22.773], [8.637, 6.832, 20.435], [2.454, 10.339, 24.163], [8.999, 8.588, 24.53], [7.457, 7.028, 18.754], [0.183, 0.031, 16.757], [3.749, 1.588, 24.535], [3.714, 3.334, 22.578], [6.227, 8.614, 18.969], [6.234, 6.838, 22.776], [1.312, 5.085, 24.586], [10.37, 8.588, 23.059], [5.125, 5.085, 23.062], [10.1, 5.074, 20.85], [4.518, 2.722, 18.594], [10.142, 8.557, 20.894], [8.955, 10.338, 22.572], [7.544, 5.068, 20.43], [5.01, 1.619, 20.898], [6.559, 8.587, 24.589], [8.948, 9.474, 16.177], [7.538, 10.312, 18.787], [1.306, 1.591, 24.588], [7.63, 1.539, 20.624], [0.839, 8.335, 19.206], [1.993, 3.689, 19.479], [3.752, 5.086, 24.531], [8.999, 1.582, 24.532], [2.471, 1.412, 20.52], [1.089, 8.735, 17.296], [0.52, 1.813, 14.018], [3.876, 2.16, 16.602], [6.935, 10.02, 15.67], [4.771, 7.148, 18.803], [7.848, 3.094, 15.834], [6.391, 1.284, 16.806], [9.162, 7.149, 15.886], [6.426, 5.168, 18.348], [6.179, 8.638, 16.907], [7.046, 0.712, 11.749], [4.478, 10.4, 11.821], [8.35, 6.993, 13.881], [7.364, 3.128, 18.662], [7.845, 5.134, 16.75], [5.084, 5.253, 14.628], [2.259, 8.25, 15.193], [5.252, 3.811, 16.118], [2.852, 5.752, 15.279]]}, "structure_after_r2SCAN": {"cell_angstrom": [10.5, 10.5, 30.0], "elements": "Si O O Si Si Si Si O O Si Si O Si O O O O O O Si O O Si O O O O Si O Si O Si O O O O O O Si O O O Si O Si O Si Si O Si O Si Si O O Si O O O O O O O Si O Si O O O O O O O O O Hf Hf Hf O O O Hf O Hf O Hf O Hf Hf Hf O O O Hf O O Hf Hf O O Hf Hf O O O Hf O O Hf O O Hf O O O O O Hf Hf O O Hf O O Hf O O Hf Hf O O O O O O O O O O O Hf O O O O O La Bi Bi O La O Bi Bi O O O O O O Bi Bi O O", "tags": "00011000001101010111011001100101111101110100111110001101111001001010101012121222221222212211211211212121112211121121212211221222211121121121112211111111111111111111", "positions_angstrom": [[0.76, 0.581, 6.104], [4.452, 4.374, 8.27], [8.65, 3.185, 6.993], [1.703, 4.646, 15.336], [9.352, 4.049, 10.765], [4.683, 7.5, 6.803], [5.706, 1.906, 6.196], [0.191, 9.733, 6.811], [2.17, 0.05, 5.451], [8.631, 1.666, 6.404], [6.25, 7.202, 10.82], [4.682, 7.118, 10.503], [9.533, 9.768, 7.953], [4.073, 3.748, 10.663], [4.379, 6.017, 6.19], [0.281, 3.73, 11.554], [1.183, 1.844, 7.029], [1.7, 0.245, 11.124], [2.286, 3.111, 15.302], [8.34, 1.55, 11.963], [5.341, 3.475, 5.932], [5.759, 10.216, 9.53], [7.828, 5.728, 12.898], [3.704, 10.429, 7.706], [3.813, 7.754, 8.159], [3.03, 1.992, 12.318], [0.169, 8.764, 11.715], [9.352, 4.511, 7.597], [2.787, 3.875, 6.293], [1.0, 4.886, 12.491], [4.206, 8.718, 5.813], [3.695, 3.496, 12.206], [10.265, 9.965, 9.373], [0.576, 4.529, 14.043], [8.384, 2.758, 10.877], [8.617, 1.977, 13.469], [7.197, 1.58, 5.654], [6.579, 8.68, 11.425], [3.286, 4.268, 9.367], [6.496, 6.191, 12.039], [8.646, 0.603, 7.646], [0.828, 4.952, 16.656], [1.56, 3.396, 7.24], [2.054, 3.38, 8.786], [3.353, 7.2, 9.605], [2.572, 4.583, 12.516], [1.477, 7.794, 11.769], [3.216, 0.764, 11.258], [2.209, 8.084, 10.304], [7.62, 7.162, 7.952], [9.89, 1.242, 5.411], [4.726, 0.668, 8.736], [5.941, 10.121, 11.147], [4.872, 3.608, 13.244], [8.622, 8.436, 7.949], [0.199, 10.135, 10.9], [7.134, 6.888, 9.486], [3.74, 1.315, 9.832], [7.333, 4.52, 13.834], [9.582, 4.357, 9.193], [0.354, 4.46, 6.962], [2.578, 8.095, 12.868], [4.675, 0.869, 5.477], [4.265, 4.461, 6.646], [9.7, 0.661, 11.649], [3.661, 10.243, 6.081], [2.669, 5.739, 9.539], [8.454, 5.859, 7.368], [0.82, 6.312, 11.824], [5.608, 1.663, 7.813], [8.801, 5.266, 11.662], [6.298, 7.531, 7.065], [4.536, 4.946, 20.506], [6.657, 1.462, 24.295], [7.705, 8.509, 20.383], [5.219, 1.46, 22.77], [6.402, 1.298, 18.722], [10.474, 4.956, 22.765], [6.331, 10.209, 22.483], [9.102, 4.955, 24.234], [3.805, 6.716, 22.29], [10.469, 1.46, 22.767], [0.562, 7.27, 14.614], [5.216, 8.462, 22.775], [3.803, 10.214, 22.287], [7.804, 10.209, 23.868], [9.063, 3.2, 22.282], [3.772, 6.853, 20.092], [7.807, 6.708, 23.868], [7.807, 3.205, 23.866], [10.464, 10.278, 18.694], [2.025, 6.386, 19.209], [3.846, 8.466, 24.247], [0.666, 4.954, 18.681], [5.032, 8.497, 20.654], [9.057, 6.71, 22.283], [3.848, 10.229, 20.214], [8.89, 10.19, 20.141], [1.405, 8.461, 24.295], [10.088, 3.158, 18.609], [2.554, 6.71, 23.872], [8.716, 3.202, 20.14], [6.34, 3.209, 22.474], [10.22, 1.474, 20.663], [1.378, 10.319, 14.8], [3.794, 3.075, 20.127], [1.09, 3.208, 22.474], [6.662, 4.956, 24.295], [1.011, 1.722, 19.078], [1.856, 1.099, 17.391], [9.999, 1.618, 15.776], [2.556, 3.208, 23.869], [4.972, 10.219, 18.587], [10.049, 6.709, 18.584], [1.083, 6.71, 22.482], [2.57, 8.739, 19.928], [1.081, 10.211, 22.481], [8.708, 6.709, 20.166], [2.552, 10.211, 23.871], [9.098, 8.46, 24.238], [7.487, 6.876, 18.534], [0.327, -0.078, 16.504], [3.847, 1.461, 24.244], [3.812, 3.207, 22.286], [6.307, 8.5, 18.693], [6.332, 6.711, 22.484], [1.41, 4.958, 24.295], [10.468, 8.461, 22.767], [5.223, 4.958, 22.771], [10.202, 4.945, 20.578], [4.586, 2.542, 18.318], [10.232, 8.44, 20.612], [9.053, 10.211, 22.281], [7.645, 4.928, 20.192], [5.111, 1.488, 20.609], [6.658, 8.459, 24.298], [9.079, 9.36, 15.944], [7.63, 10.18, 18.511], [1.405, 1.464, 24.296], [7.718, 1.407, 20.345], [0.925, 8.206, 18.943], [2.094, 3.574, 19.196], [3.851, 4.959, 24.24], [9.097, 1.455, 24.24], [2.561, 1.305, 20.269], [1.184, 8.587, 17.031], [0.593, 1.738, 13.803], [3.924, 2.003, 16.332], [7.082, 9.889, 15.408], [4.813, 7.061, 18.498], [7.965, 2.991, 15.7], [6.538, 1.15, 16.528], [9.302, 7.066, 15.734], [6.437, 5.04, 18.125], [6.313, 8.505, 16.632], [6.962, 0.728, 11.724], [4.439, 10.317, 11.792], [8.367, 6.955, 13.786], [7.438, 3.01, 18.395], [7.792, 5.09, 16.501], [5.222, 5.192, 14.567], [2.368, 8.109, 14.999], [5.296, 3.688, 15.979], [2.916, 5.69, 15.112]]}, "run_times": ["melt and quench of 2 cells with the learned potential PET-MAD, 64 runs (164 atoms): 2,636 to 8,797 s each on 4 vCPUs (AMD EPYC, Intel Xeon).", "r²SCAN relaxation, 127 runs (164 atoms): 116 to 1,249 s each on 16 vCPUs (AMD EPYC, Intel Xeon).", "HSE06 single point, 4 runs (164 atoms): 659 to 1,110 s each on 16 vCPUs (Intel Xeon)."]}